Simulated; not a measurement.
{"material": "amorphous C₄₀H₃₈Si₂₂ at 1.772 g/cm³", "family": "covalent amorphous films", "design": {"base": "C", "second": "Si", "second_percent": 22, "third": "H", "third_percent": 38, "fourth": null, "fourth_percent": 0, "packing": 77}, "nominal_atomic_percent": {"C": 40.0, "H": 38.0, "Si": 22.0}, "method": "One cell of this glass, which learned potentials quenched from the melt and DFT then relaxed. One cell's values scatter about the glass's. Springs hindered gas molecules from forming while it was hot, and where there is Si they also hinder any O from bonding to C or H. The density is an input. So fast a quench leaves far more dangling bonds than a real film has, and the composition may really crystallise or unmix. VASP then calculated the cells in r²SCAN+rVV10 at one k-point, without spin. A cell counts as relaxed if no force is over 0.15 eV/Å. A learned potential proposes how the ions follow a strain or a field, and directions in which it slides are pinned. That can leave one cell's modulus a fifth too high. The moduli are Voigt's averages, an upper bound. Neighbours are counted within 0.4 Å of the sum of their covalent radii but not across four-membered rings, and their means are over the atoms other than hydrogen. The mean bond length averages each kind of bond's median, and leaves out bonds to hydrogen. The formation energy is from the elements' crystals and molecules, whose runs had their own cutoff and k-meshes, with no correction. The electrons' responses are plain r²SCAN's. The spectrum is of independent electrons on a finer mesh, with the empty bands raised by HSE06's shift. The index is at 633 nm, from ε∞ in a finite field, with that spectrum's dispersion. A defect's absorption can pull a cell's index below √ε∞.", "check_against_measurements": {"summary": "Against measurements on deposited films, at their measured densities, this method's mean error, and its root-mean-square error in a change, were: Young's modulus 15% high and 31% (9 cases, and 4 with no value); index 31% high and 76% (10 cases, and 7 with no value); dielectric constant κ 4% low and 23% (13 cases, and 1 with no value). Over amorphous materials of all sorts, they were 1% high and 2% for 50 bond lengths, and 1% high and 13% for 53 coordination numbers. The index did no better than predicting no change. No formation energy or thermal conductivity was compared.", "properties": {"Young's modulus": {"bar": "missed, with an error in a change of 31%, against a bar of 22% and 143% for predicting no change", "least_change_taken_as_resolved": "37%"}, "dielectric constant κ": {"bar": "missed, with an error in a change of 23%, against a bar of 15% and 40% for predicting no change", "least_change_taken_as_resolved": "27%"}, "mean bond length": {"bar": "missed, with an error in a change of 2.7% among films, against a bar of 2% and 22% for predicting no change", "least_change_taken_as_resolved": "4%"}, "mean coordination number": {"bar": "missed, with an error in a change of 13% (15% among films), against a bar of 10% and 69% for predicting no change", "least_change_taken_as_resolved": "17%"}}, "failed": {"refractive index": "an error in a change of 76%, against a bar of 3.5% and 18% for predicting no change"}}, "atoms_in_the_cell": {"C": 55, "H": 52, "Si": 30}, "density_g_per_cm3": 1.772, "youngs_modulus_gpa": 94.12, "mean_coordination": 3.906, "mean_bond_length_angstrom": 1.838, "formation_energy_ev_per_atom": 0.049, "pressure_gpa": -3.092, "refractive_index": 2.056, "bulk_modulus_gpa": 49.818, "shear_modulus_gpa": 39.709, "electronic_dielectric_constant": 4.031, "hse06_gap_between_levels_at_gamma_ev": 1.333, "failures": ["It gave no ions' response. The learned potential, which proposes the ions' moves, kept sliding into other minima."], "structure_from_the_learned_potential": {"cubic_cell_side_angstrom": 11.339, "positions_angstrom": {"C": [[10.952, 9.251, 6.916], [4.155, 6.156, 8.438], [3.754, 5.583, 9.948], [1.912, 3.357, 9.314], [6.088, 8.848, 2.039], [10.114, 3.186, 4.248], [7.927, 6.133, 8.969], [10.927, 1.604, 0.695], [9.09, 4.046, 5.034], [8.401, 0.242, 2.352], [6.379, 8.964, 10.759], [1.014, 1.275, 0.21], [1.273, 0.449, 6.655], [9.825, 6.01, 7.252], [1.115, 8.972, 10.33], [9.569, 7.765, 9.417], [1.905, 3.349, 4.165], [5.713, 0.603, 9.311], [5.898, 11.135, 0.767], [8.246, 1.938, 8.006], [2.678, 9.018, 7.601], [5.821, 7.552, 10.404], [5.695, 3.463, 8.844], [5.652, 9.162, 7.915], [10.097, 6.22, 3.031], [4.054, 9.479, 0.493], [0.681, 5.219, 11.073], [9.379, 6.253, 8.802], [7.859, 2.033, 11.031], [3.355, 8.082, 0.793], [9.054, 6.773, 6.121], [0.668, 0.925, 7.986], [4.796, 8.041, 5.391], [7.591, 7.159, 6.627], [0.453, 1.004, 5.473], [7.186, 3.168, 2.435], [1.757, 6.459, 5.998], [10.2, 3.169, 9.271], [5.664, 9.557, 0.72], [6.19, 4.816, 0.153], [8.202, 7.088, 0.71], [7.799, 8.687, 6.719], [8.883, 10.384, 11.031], [3.965, 2.456, 11.305], [7.131, 6.424, 3.759], [9.291, 4.425, 0.33], [9.018, 3.235, 8.265], [7.031, 6.415, 7.881], [0.218, 3.816, 6.791], [1.311, 4.226, 0.74], [1.111, 6.455, 8.624], [5.486, 5.781, 1.201], [6.959, 9.548, 7.319], [3.877, 10.211, 10.438], [0.165, 6.618, 0.204]], "H": [[5.524, 4.68, 6.303], [11.026, 0.464, 8.129], [10.318, 3.644, 3.276], [1.499, 7.268, 5.312], [10.526, 10.017, 7.573], [9.903, 10.475, 0.072], [9.179, 0.966, 2.575], [2.802, 3.074, 8.744], [0.918, 8.836, 1.829], [10.749, 0.68, 5.586], [7.215, 10.605, 7.336], [4.253, 10.677, 6.084], [1.735, 9.584, 5.098], [1.523, 0.742, 1.022], [3.532, 7.926, 1.866], [5.624, 0.116, 1.78], [6.833, 4.003, 3.029], [2.304, 5.709, 5.43], [7.614, 0.369, 3.095], [10.981, 2.145, 1.643], [2.015, 2.674, 3.314], [8.887, 1.057, 8.061], [2.817, 3.294, 4.761], [6.934, 9.397, 2.466], [4.963, 2.853, 8.29], [4.955, 5.239, 1.992], [0.971, 0.542, 10.743], [5.296, 8.957, 2.784], [3.659, 10.152, 1.264], [6.371, 2.441, 2.39], [6.516, 5.511, 3.81], [8.844, 10.595, 2.507], [2.304, 0.819, 6.578], [7.777, 1.939, 7.018], [9.524, 9.141, 4.522], [4.183, 2.562, 1.038], [0.619, 3.88, 1.512], [1.269, 0.549, 8.82], [8.096, 3.586, 5.013], [9.695, 2.196, 4.059], [11.155, 6.154, 3.302], [1.807, 4.362, 3.776], [11.141, 8.418, 7.594], [5.096, 0.775, 8.416], [4.142, 7.907, 4.528], [0.79, 0.561, 4.528], [8.012, 2.711, 2.962], [8.274, 3.957, 8.644], [10.47, 0.654, 0.958], [2.087, 4.775, 1.289], [8.961, 10.659, 9.968], [9.397, 8.434, 8.579]], "Si": [[4.852, 4.013, 10.423], [5.586, 5.013, 7.751], [4.314, 9.294, 6.643], [0.077, 7.575, 9.857], [0.388, 5.7, 7.073], [1.912, 5.199, 9.708], [2.564, 7.072, 7.607], [1.337, 9.882, 6.5], [9.826, 6.171, 1.256], [6.38, 7.33, 5.204], [6.764, 7.063, 1.982], [2.074, 2.752, 11.089], [7.165, 6.213, 10.702], [8.937, 5.888, 4.356], [0.405, 2.884, 5.184], [10.285, 4.851, 10.147], [6.948, 1.988, 9.337], [4.399, 6.768, 11.31], [2.487, 9.523, 9.433], [9.494, 8.612, 5.907], [8.32, 8.596, 10.891], [7.739, 0.316, 0.585], [9.704, 4.172, 6.789], [7.589, 3.665, 0.686], [0.449, 2.787, 8.338], [5.55, 7.421, 8.61], [1.42, 8.14, 0.608], [5.547, 10.081, 9.503], [4.67, 0.654, 10.862], [9.69, 2.609, 11.0]]}}, "structure_relaxed_by_dft": {"cubic_cell_side_angstrom": 11.339, "positions_angstrom": {"C": [[11.0, 9.211, 6.928], [4.155, 6.158, 8.432], [3.758, 5.59, 9.942], [1.911, 3.365, 9.3], [6.085, 8.858, 2.051], [10.09, 3.186, 4.222], [7.991, 6.205, 8.969], [10.924, 1.608, 0.708], [9.07, 4.059, 5.025], [8.387, 0.262, 2.367], [6.386, 8.972, 10.778], [1.016, 1.27, 0.223], [1.272, 0.446, 6.633], [9.837, 6.022, 7.23], [1.103, 8.955, 10.295], [9.494, 7.797, 9.425], [1.907, 3.237, 4.156], [5.705, 0.62, 9.309], [5.886, 11.145, 0.774], [8.259, 1.923, 8.001], [2.696, 9.024, 7.606], [5.828, 7.563, 10.411], [5.721, 3.473, 8.843], [5.656, 9.188, 7.913], [10.096, 6.256, 3.029], [4.051, 9.48, 0.521], [0.675, 5.212, 11.064], [9.427, 6.215, 8.77], [7.859, 2.042, 11.025], [3.337, 8.088, 0.797], [9.065, 6.804, 6.11], [0.715, 0.919, 7.99], [4.778, 8.016, 5.394], [7.605, 7.196, 6.623], [0.367, 0.976, 5.497], [7.18, 3.18, 2.421], [1.773, 6.451, 5.975], [10.213, 3.163, 9.257], [5.653, 9.562, 0.736], [6.188, 4.815, 0.145], [8.194, 7.092, 0.726], [7.843, 8.727, 6.778], [8.87, 10.405, 11.045], [3.962, 2.46, 11.302], [7.138, 6.429, 3.767], [9.291, 4.435, 0.314], [9.01, 3.244, 8.265], [7.062, 6.482, 7.896], [0.201, 3.804, 6.765], [1.324, 4.238, 0.741], [1.098, 6.449, 8.606], [5.472, 5.782, 1.207], [6.985, 9.579, 7.346], [3.87, 10.218, 10.459], [0.133, 6.617, 0.188]], "H": [[5.636, 4.732, 6.314], [11.093, 0.421, 8.183], [10.282, 3.657, 3.246], [1.506, 7.271, 5.3], [10.613, 9.907, 7.685], [9.904, 10.52, 0.048], [9.189, 0.964, 2.587], [2.804, 3.065, 8.732], [0.903, 8.874, 1.82], [10.666, 0.677, 5.711], [7.238, 10.641, 7.393], [4.264, 10.662, 6.025], [1.755, 9.564, 5.089], [1.535, 0.756, 1.049], [3.494, 7.902, 1.874], [5.618, 0.131, 1.792], [6.829, 4.018, 3.015], [2.334, 5.715, 5.395], [7.601, 0.407, 3.113], [10.982, 2.168, 1.649], [1.981, 2.555, 3.299], [8.929, 1.06, 8.089], [2.82, 3.124, 4.753], [6.949, 9.392, 2.475], [4.988, 2.881, 8.262], [4.954, 5.213, 1.994], [0.97, 0.518, 10.767], [5.298, 8.975, 2.808], [3.657, 10.15, 1.302], [6.347, 2.469, 2.342], [6.543, 5.498, 3.81], [8.807, 10.597, 2.514], [2.293, 0.842, 6.502], [7.812, 1.894, 6.998], [9.481, 9.214, 4.552], [4.161, 2.563, 1.046], [0.648, 3.899, 1.536], [1.375, 0.585, 8.807], [8.062, 3.621, 4.993], [9.663, 2.195, 4.027], [11.156, 6.1, 3.277], [1.882, 4.257, 3.762], [11.214, 8.303, 7.502], [5.09, 0.778, 8.405], [4.137, 7.924, 4.512], [0.61, 0.5, 4.534], [7.992, 2.699, 2.957], [8.266, 3.948, 8.689], [10.45, 0.667, 0.981], [2.119, 4.803, 1.263], [8.897, 10.652, 9.967], [9.293, 8.44, 8.569]], "Si": [[4.85, 4.011, 10.419], [5.626, 5.046, 7.775], [4.318, 9.294, 6.639], [0.051, 7.555, 9.833], [0.399, 5.684, 7.039], [1.915, 5.202, 9.699], [2.565, 7.069, 7.594], [1.36, 9.875, 6.496], [9.816, 6.16, 1.261], [6.352, 7.286, 5.207], [6.75, 7.063, 1.996], [2.07, 2.754, 11.082], [7.18, 6.215, 10.718], [8.945, 5.903, 4.355], [0.373, 2.852, 5.168], [10.311, 4.844, 10.146], [6.957, 1.988, 9.323], [4.393, 6.775, 11.311], [2.49, 9.529, 9.43], [9.515, 8.65, 5.929], [8.306, 8.616, 10.934], [7.726, 0.342, 0.596], [9.684, 4.175, 6.782], [7.598, 3.682, 0.675], [0.455, 2.784, 8.316], [5.553, 7.446, 8.619], [1.394, 8.158, 0.601], [5.552, 10.094, 9.515], [4.655, 0.666, 10.856], [9.689, 2.614, 10.994]]}}, "run_times": ["melt and quenches on learned NEPs in LAMMPS, and an anneal on PET-MAD-S 1.6, 6 runs (136 to 137 atoms): 3,823 to 8,190 s each on 4 vCPUs (AMD EPYC, Intel Xeon).", "r²SCAN+rVV10 relaxation in VASP, 5 runs (136 to 137 atoms): 522 to 970 s each on 16 vCPUs (AMD EPYC, Intel Xeon).", "r²SCAN response to a field in VASP, 3 runs (136 to 137 atoms): 907 to 3,035 s each on 16 vCPUs (AMD EPYC, Intel Xeon).", "r²SCAN response to a field in VASP (again, by damped steps, as the Born charges had missed their sum rule) (136 atoms): 4,760 s on 16 vCPUs (AMD EPYC).", "r²SCAN+rVV10 force constants in VASP, 2 runs (136 to 137 atoms): 509 to 549 s each on 16 vCPUs (Intel Xeon).", "r²SCAN+rVV10 elastic constants in VASP, 5 runs (136 to 137 atoms): 854 to 1,766 s each on 16 vCPUs (AMD EPYC, Intel Xeon).", "HSE06 levels in VASP, 3 runs (136 to 137 atoms): 99 to 126 s each on 16 vCPUs (AMD EPYC, Intel Xeon).", "r²SCAN optical spectrum in VASP, 3 runs (136 to 137 atoms): 371 to 859 s each on 16 vCPUs (AMD EPYC, Intel Xeon).", "r²SCAN+rVV10 force constants in VASP, with no result: 451 s on 16 vCPUs (AMD EPYC)."]}